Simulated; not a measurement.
{"formula": "C12H15ClN2OS", "space_group": "P-1", "property": "band gap", "method": {"name": "HSE06, without phonons or spin–orbit coupling, but for the values that name the coupling", "program": "dft", "known_error": "In our tests on crystals of molecules or rare-gas atoms, HSE06's gap was 2 to 4.6 eV narrower than our G₀W₀'s and 3.8 narrower than one measured band gap, though 0.3 above one edge of absorption."}, "notes": ["Coordinates of k are in the reciprocal axes of the conventional cell."], "values": {"band_gap_eV": 4.91, "gap_type": "direct", "valence_top_at": "zone-boundary point k = (0, 0.5, 0)", "conduction_bottom_at": "zone-boundary point k = (0, 0.5, 0)", "least_direct_gap_eV": 4.91, "band_gap_with_spin_orbit_eV": 4.91}, "structure": {"cell": {"a": 6.119, "b": 10.748, "c": 11.094, "alpha": 111.79, "beta": 98.16, "gamma": 101.17}, "sites": [["C", "2i", 0.0157, 0.0079, 0.3159], ["C", "2i", 0.0322, 0.4265, 0.3479], ["C", "2i", 0.1102, 0.8333, 0.1079], ["C", "2i", 0.0796, 0.3215, 0.3829], ["C", "2i", 0.0972, 0.7901, 0.6301], ["C", "2i", 0.1786, 0.8179, 0.2396], ["C", "2i", 0.1156, 0.2742, 0.9762], ["C", "2i", 0.1942, 0.5797, 0.6984], ["C", "2i", 0.295, 0.8249, 0.0294], ["C", "2i", 0.3239, 0.7931, 0.6759], ["C", "2i", 0.3727, 0.688, 0.7099], ["C", "2i", 0.4911, 0.8341, 0.3982], ["H", "2i", 0.0548, 0.8879, 0.4204], ["H", "2i", 0.1258, 0.7079, 0.2223], ["H", "2i", 0.1694, 0.5134, 0.3588], ["H", "2i", 0.09, 0.3788, 1.0101], ["H", "2i", 0.2381, 0.8391, 0.9389], ["H", "2i", 0.1753, 0.2559, 0.0639], ["H", "2i", 0.255, 0.3255, 0.4216], ["H", "2i", 0.3256, 0.7219, -0.0002], ["H", "2i", 0.2478, 0.2696, 0.9194], ["H", "2i", 0.3228, 0.1319, 0.5741], ["H", "2i", 0.456, 0.9027, 0.0876], ["H", "2i", 0.424, 0.8865, 0.4841], ["H", "2i", 0.4355, 0.7214, 0.3686], ["H", "2i", 0.461, 0.8809, 0.6885], ["H", "2i", 0.4519, 0.3076, 0.2516], ["O", "2i", 0.4183, 0.8677, 0.2894], ["N", "2i", 0.0501, 0.898, 0.5972], ["N", "2i", 0.0553, 0.8935, 0.3296], ["S", "2i", 0.0628, 1.0088, 0.1625], ["Cl", "2i", 0.2577, 0.4496, 0.7436]], "relaxed_in": "r²SCAN+rVV10", "starting_structure": "a measured one from the Crystallography Open Database"}, "ground_state": {"method": "r²SCAN+rVV10", "program": "dft", "energy_above_hull_meV_per_atom": 219, "band_gap_eV": 4.08, "magnetic_order": "none"}, "notes_on_the_results": {"notes": ["The valence bands are as high at the zone-boundary point k = (0.5, −0.5, 0), to within 0.01 eV.", "Spin–orbit coupling doesn't change the gap in r²SCAN on this structure, and so is taken not to change HSE06's."]}, "run_times": {"this_property": ["HSE06 single point with band energies (64 atoms, 12 k-points, bands at 6 k-points): 36 s on 32 vCPUs (Intel Xeon).", "r²SCAN single point, 2 runs (64 atoms): 12 s (16 k-points) and 42 s (72 k-points) on 16 vCPUs (Intel Xeon).", "r²SCAN single point with band energies, 2 runs (64 atoms, 16 k-points): 18 s (bands at 23 k-points) and 32 s (bands at 54 k-points) on 16 vCPUs (Intel Xeon).", "r²SCAN+SOC single point with band energies (64 atoms, 16 k-points, with a search for the band edges over many further k-points): 41 s on 16 vCPUs (Intel Xeon).", "Together these used 58 vCPU-minutes.", "Of these, the runs added for a study of the band edges with spin–orbit coupling (methods run: r²SCAN, r²SCAN+SOC) used 39 vCPU-minutes.", "A calculation may also rest on runs that weren't added for it."]}}